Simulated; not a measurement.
{"formula": "RbCo2SbCl8", "space_group": "R-3", "property": "effective masses", "method": {"name": "r²SCAN+U+rVV10 without spin–orbit coupling or phonons, as the bare bands' conductivity masses, averaged over each edge's carriers at 300 K", "program": "The DFT code and BoltzTraP2 26.3.1"}, "notes": ["A carrier's mass is the harmonic mean over directions.", "The distance to the next band is the least at one k-point, among the states within 0.1 eV of the edge.", "Spin–orbit coupling on its heavy atoms can change the masses markedly.", "The moments are held in their order, which a real crystal may have lost at 300 K. Another order, even of nearly the same energy, can halve or double a heavy mass.", "Values are capped at 50 mₑ. A heavier mass is only rough, and the interpolation's noise can make it far too light.", "These masses can depend strongly on the U, and with the same U two codes differed by a quarter in one of our tests. Real carriers in such a crystal may hop as small polarons, which are left out.", "Coordinates of k are in the reciprocal axes of the conventional cell.", "The remaining notes are on the crystal's structure and ground state.", "In our tests on five chlorides and bromides, the gap in r²SCAN with a U was up to 1.5 eV too narrow.", "r²SCAN+U+rVV10 can choose the wrong magnetic order, or give one to a crystal that really has none."], "caution": "Some of these results are doubtful; see the notes after them.", "values": {"electron_mass_mₑ": 12, "electron_masses_by_direction_mₑ": {"in the ab plane": 7.9, "along c": "over 50"}, "electron_density_of_states_mass_mₑ": 17, "effective_density_of_conduction_states_at_300_K_per_cm3": 1.7e+21, "conduction_bottom_at": "near k = (0.64, −0.31, 0.43)", "distance_to_the_next_conduction_band_of_its_spin_eV": 0.18, "hole_mass_mₑ": 7.9, "hole_masses_by_direction_mₑ": {"in the ab plane": 7.4, "along c": 9.1}, "hole_density_of_states_mass_mₑ": 11, "effective_density_of_valence_states_at_300_K_per_cm3": 9.1e+20, "valence_top_at": "zone-boundary point k = (0, 0.5, 1)", "distance_to_the_next_valence_band_of_its_spin_eV": 0.08}, "structure": {"cell": {"a": 6.348, "c": 27.182}, "sites": [["Rb", "3a", 0, 0, 0], ["Co", "6c", 0, 0, 0.2508], ["Sb", "3b", 0, 0, 0.5], ["Cl", "6c", 0, 0, 0.3317], ["Cl", "18f", 0.0172, 0.351, 0.5565]], "relaxed_in": "r²SCAN+U+rVV10 (U = 2.3 eV on Co)", "starting_structure": "a calculated one from the Alexandria database"}, "ground_state": {"method": "r²SCAN+U+rVV10", "program": "dft", "energy_above_hull_meV_per_atom": 77, "magnetic_order": "antiferromagnetic"}, "notes_on_the_results": {"notes": ["Electrons, whose edge lies at a point near k = (0.64, −0.31, 0.43): 7.94 mₑ in the ab plane and 160 along c, with a harmonic mean of 11.6. Their density-of-states mass, with all bands and valleys, is 16.6 mₑ. At the edge's own wavevector, the next band of its spin lies 0.20 eV higher. Among the states within 0.1 eV of the edge, that vertical distance falls to about 0.18 eV.", "HSE06 puts the conduction bottom at zone-boundary point k = (0.5, 0, 0.5), so the electrons' masses may differ from these."], "on_the_method": {"known_error": "We have no test on magnets or on bands as narrow as its electrons' and holes', whose masses depend strongly on the functional and the U, and whose real carriers often hop as small polarons."}}, "run_times": {"this_property": ["r²SCAN+U+rVV10 single point with band energies, 5 runs (12 atoms, 196 k-points, spin-polarised): from 24 s (bands at 1 k-point) to 85 s (bands at 320 k-points) on 16 vCPUs (Intel Xeon), summing to 5.0 min.", "BoltzTraP2, band interpolation and Boltzmann transport (12 atoms, 12 bands, 264 irreducible k-points): 8 s on 4 vCPUs (AMD EPYC).", "Together these used 81 vCPU-minutes."]}}